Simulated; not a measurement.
{"formula": "Ca6AuN3", "space_group": "P2_1/m", "property": "Bader charges", "method": {"name": "r²SCAN, with Bader's analysis of the density", "program": "our DFT code", "known_error": "In our tests on over 100 crystals, our DFT code's and VASP's mean charges of an element differed by 0.01 e in the median, and by about 0.3 e at most, in perchlorates, where our DFT code's match a calculation with all the electrons."}, "notes": ["Sites are numbered by element in the order of the structure's list, and are given only where an element's atoms differ by 0.05 e or more.", "A Bader charge is not an oxidation state: in a salt it's usually smaller, and in an alloy it also counts how the atoms share the space.", "Our own script averages the atoms' charges, and gives any maximum of the density on a bond between two like atoms of a non-metal or metalloid to those atoms.", "Electrons between the atoms, as in an electride, count as an atom's unless the density has a maximum there.", "The values leave out spin–orbit coupling."], "values": {"mean_charges_e": {"Ca": 1.32, "Au": -1.74, "N": -2.05}, "charges_of_unlike_sites_e": {"Ca1": 1.31, "Ca2": 1.38, "Ca3": 1.23, "Ca4": 1.37, "Ca5": 1.26, "Ca6": 1.34}, "mean_basin_volumes_Å3": {"Ca": 15.6, "Au": 47.2, "N": 22.0}}, "structure": {"cell": {"a": 9.911, "b": 3.612, "c": 11.884, "beta": 103.09}, "sites": [["Ca", "2e", 0.0226, 0.25, 0.1112], ["Ca", "2e", 0.1578, 0.25, 0.7517], ["Ca", "2e", 0.2764, 0.25, 0.3275], ["Ca", "2e", 0.4338, 0.25, 0.5925], ["Ca", "2e", 0.6936, 0.25, 0.9859], ["Ca", "2e", 0.8885, 0.25, 0.5318], ["Au", "2e", 0.5428, 0.25, 0.1925], ["N", "2e", 0.1328, 0.25, 0.9453], ["N", "2e", 0.6562, 0.25, 0.5448], ["N", "2e", 1.0031, 0.25, 0.3493]], "relaxed_in": "r²SCAN", "starting_structure": "a calculated one from the Alexandria database"}, "ground_state": {"method": "r²SCAN", "program": "our DFT code", "energy_above_hull_meV_per_atom": 94, "magnetic_order": "none"}, "run_times": {"this_property": ["Our DFT code, r²SCAN single point with Bader charges (20 atoms, 210 k-points): 46 s on 16 vCPUs (Intel Xeon)."]}}